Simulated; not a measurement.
{"formula": "NdScGe", "space_group": "I4/mmm", "property": "orbital make-up of the electronic states", "method": {"name": "r²SCAN, with Löwdin's projections of the states", "program": "our DFT code", "known_error": "In our tests on 61 crystals, our DFT code and VASP agreed within 0.05 eV on a centre and 1 point on a share nine times in ten, but another choice of orbitals often changes a share by 10 to 60% of itself, and typically moves a centre by 0.1 eV, or by 0.3 for an early metal's d and 0.7 for a metal's p."}, "notes": ["Our DFT code projects the states on free atoms' orbitals, made orthogonal by Löwdin's method, and our own script averages over energy, so counts and shares are approximate.", "A shell's centre is the mean energy of the middle 80% of its filled states, over all its element's atoms, and its marks are the means around their 10% and 90% points. Its count includes its share of the bonds, so a formally empty shell has one too.", "Energies are from the Fermi level, and states are counted down to −17 eV. A shell may have gaps between its marks, so its centre is a mean and needn't be a level. Weight in a distant band can pull a mark far out, and the centre too.", "Densities of states are of both spins, and are converged to about 5%, except beside narrow peaks and in dips. Those at the Fermi level are averaged over about 0.1 eV, so beside a steep edge they take in its tail.", "The rest of the states lies in shells that aren't named, such as most elements' outer s, or in no orbital, as between the atoms. Most metals' empty p shells aren't projected on, so their neighbours' counts and shares take in part of that weight.", "The d shells of Nd and Sc are wide enough to take in part of the neighbours' states, so their weight in the filled states and at the Fermi level can be too high.", "The remaining notes are on the crystal's structure and ground state.", "Nd is calculated as trivalent, with its 4f electrons held in the core, so their moment and levels are left out. Its PAW file is pslibrary's, regenerated with an added f projector that was set by agreement with VASP.", "r²SCAN can give a metal moments that are too large, or that the real one lacks, and can choose the wrong order."], "structure": {"cell": {"a": 4.316, "c": 15.998}, "sites": [["Nd", "4e", 0, 0, 0.1774], ["Sc", "4c", 0, 0.5, 0], ["Ge", "4e", 0, 0, 0.3781]], "relaxed_in": "r²SCAN", "starting_structure": "a calculated one from the Materials Project"}, "values": {"filled_shells": {"Nd 5d": {"electrons_per_atom": 2.2, "centre_eV": -1.61, "lower_mark_eV": -5.4, "upper_mark_eV": -0.4}, "Sc 3d": {"electrons_per_atom": 1.8, "centre_eV": -1.47, "lower_mark_eV": -4.4, "upper_mark_eV": -0.3}, "Ge 4s": {"electrons_per_atom": 1.4, "centre_eV": -8.27, "lower_mark_eV": -8.8, "upper_mark_eV": -7.0}, "Ge 4p": {"electrons_per_atom": 3.3, "centre_eV": -2.05, "lower_mark_eV": -3.4, "upper_mark_eV": -1.0}}, "states_at_the_fermi_level_per_eV_per_atom": 0.49, "mean_states_per_eV_per_atom_in_ranges_from_the_fermi_level": {"−1.5 to 0 eV": 0.72, "−0.3 to 0 eV": 0.49, "0 to 0.3 eV": 0.52, "0 to 1.5 eV": 0.84}, "shares_at_the_fermi_level_percent": {"Sc 3d": 53, "Nd 5d": 31, "Ge 4p": 7, "the rest": 8}, "states_at_the_fermi_level_per_eV_per_atom_of_its_element": {"Nd 5d": 0.47, "Sc 3d": 0.79, "Ge 4s": 0.005, "Ge 4p": 0.099}}, "ground_state": {"method": "r²SCAN", "program": "our DFT code", "energy_above_hull_meV_per_atom": 0, "magnetic_order_without_4f_moments": "ferromagnetic"}, "notes_on_the_results": {"notes": ["Within 1.5 eV of the Fermi level the density of states, per eV and atom and averaged over about 0.1 eV, is highest (1.52) at +0.50 eV. It stays above half of that from +0.33 to +1.08 eV. Within 1.5 eV of the Fermi level it is lowest (0.45) at −0.15 eV."]}, "run_times": {"this_property": ["Our DFT code, r²SCAN single point with density of states (6 atoms, 9×9×9 k-mesh, 16×16×16 k-mesh for the density of states, spin-polarised): 41 s on 16 vCPUs (AMD EPYC)."]}}